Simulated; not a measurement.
{"formula": "Re", "space_group": "P6_3/mmc", "property": "the elastic constants, and the bulk, shear and Young's moduli, in a hybrid", "method": {"name": "small strains in a hybrid, starting from the crystal as relaxed in HSEsol", "program": "dft", "run_in": "HSEsol", "as_run": ["The DFT code strained the relaxed crystal in HSEsol. Its stresses are corrected for a coarse k-mesh by runs of r²SCAN. r²SCAN has next to no gap there, so that correction is rough."], "in_general": "The crystal is strained slightly along each independent direction, in the hybrid that relaxed it and its own magnetic order. Each cell's atoms are relaxed on a coarse k-mesh, and r²SCAN's change of stress on a fine one corrects for that, except in a magnetic or correlated insulator, or where a strain nearly closes r²SCAN's gap. The moduli are Hill's means at 0 K. The DFT code relaxes the crystal and each strained cell's atoms, and gives the stresses. Our own scripts combine them and fit the constants."}, "caution": "Some of these results are doubtful; see the notes after them.", "values": {"bulk_modulus_in_GPa": 422, "shear_modulus_in_GPa": 203, "Young's_modulus_in_GPa": 526}, "structure": {"cell": {"a": 2.734, "c": 4.42}, "sites": [["Re", "2c", "1/3", "2/3", 0.25]], "relaxed_in": "HSEsol", "starting_structure": "a measured one from the Crystallography Open Database"}, "notes_on_the_results": {"notes": ["The DFT code strained the relaxed crystal in HSEsol. Its stresses are corrected for a coarse k-mesh by runs of r²SCAN. r²SCAN has next to no gap there, so that correction is rough.", "Elastic constants in GPa (atoms relaxed under strains of about 2%, x along a and y in the plane of a and b): C₁₁ = 734, C₁₂ = 293, C₁₃ = 238, C₃₃ = 789, C₄₄ = 161.", "A polycrystal, by Hill's mean: bulk modulus 422 GPa, shear modulus 203 GPa, Young's modulus 526 GPa, Poisson's ratio 0.29.", "With 2,560 k-points on the coarse mesh in place of 1,764, the bulk and shear moduli are 421 and 204 GPa, and single strains' stiffnesses move by up to 1%.", "Held at the hybrid's lattice and not its own, and with its atoms relaxed, r²SCAN gives a bulk modulus of 437 GPa and a shear modulus of 198 GPa."], "on_the_method": {"caveats": ["With 2,560 k-points on the coarse mesh in place of 1,764, the bulk and shear moduli are 421 and 204 GPa, and single strains' stiffnesses move by up to 1%."]}}, "run_times": {"this_calculation": ["r²SCAN relaxation in a fixed cell for the elastic constants, 5 runs (2 atoms, 17,100 k-points): from 5 s (1 step) to 43 s (6 steps) on 16 vCPUs, summing to 1.7 min.", "HSEsol relaxation in a fixed cell for the elastic constants, 4 runs (2 atoms, 1,764 k-points): from 19 s (1 step) to 5.0 min (9 steps) on 16 vCPUs (AMD EPYC), summing to 10 min.", "r²SCAN single point for the elastic constants, 10 runs (2 atoms): from 2 s (1,764 k-points) to 10 s (17,100 k-points) on 4 vCPUs, summing to 50 s.", "r²SCAN single point for the elastic constants, 2 runs (2 atoms, 17,100 k-points): 9 to 25 s each on 16 vCPUs (AMD EPYC).", "HSEsol single point for the elastic constants, 4 runs (2 atoms, 2,560 k-points): 36 s to 2.5 min each on 16 vCPUs, summing to 5.8 min.", "Together these used 4.9 vCPU-hours."]}}